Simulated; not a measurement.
{"formula": "Ag3MnS4", "space_group": "I-42m", "property": "relaxed structure and formation energy", "method": {"name": "r²SCAN", "program": "dft", "known_error": "On magnetic metals in our tests, it missed measured formation enthalpies by 0.08 eV per atom and volumes by 2% on average. Its competing phases and elements may have used any of our builds. Put on one zero, their energies agreed within 0.13 meV per atom in nine of ten, but about one magnetic run in fifty ended in another state."}, "notes": ["A learned potential took the relaxation's first steps, and DFT finished it. No distortion of lower symmetry was looked for, except any that an order of spins or orbitals brings, so the crystal may be unstable against one.", "The hull is built from a list of measured and predicted phases of these elements, in the same method. Most of those were relaxed by a learned potential and then loosely by DFT, which in a few left the potential's cell as it was.", "In our tests the cohesive energies of 22 transition metals missed by 0.4 eV per atom on average, and a compound carries its elements' errors in proportion.", "The states at the Fermi level are averaged over about 0.1 eV.", "A label such as Ag1 counts that element's sites, in the structure's order.", "The formation energy is relative to fcc Ag, antiferromagnetic δ-Mn (lower in r²SCAN than its usual form) and orthorhombic S₈.", "Our list of phases has no other structure of this formula, so none was compared.", "Without a U, r²SCAN can turn an insulating sulfide or selenide with moments into a metal, as r²SCAN did GaV₄S₈ in our tests, though most such metals had no gap in HSE06 either.", "r²SCAN can give a metal moments that are too large, or that the real one lacks, and can choose the wrong order."], "values": {"formation_energy_eV_per_atom": -0.264, "energy_above_hull_meV_per_atom": 103, "cohesive_energy_eV_per_atom": 3.22, "band_gap_eV": 0.0, "states_at_fermi_level_per_eV_per_atom": 0.32, "unenhanced_sommerfeld_coefficient_mJ_per_K2_per_mol_of_atoms": 0.75, "density_g_per_cm3": 4.86, "volume_Å3_per_atom": 21.64, "magnetic_order": "ferromagnetic", "kind_of_order_is_decided_in_this_method": true, "net_moment_μB_per_formula_unit": 2.0, "dimensions_of_bonding": 3, "is_polar": false, "nearest_neighbours_Å": {"Mn–S": 2.16, "Ag–S": 2.5}, "neighbours": {"Ag1": "4 S at 2.53 Å [AgS₄ tetrahedron, angles 103 to 123°]", "Ag2": "4 S at 2.50 Å [AgS₄ tetrahedron]", "Mn": "4 S at 2.16 Å [MnS₄ tetrahedron]", "S": "1 Mn at 2.16 Å and 3 Ag (2 at 2.50 and 1 at 2.53 Å)"}, "shortest_distances_of_other_pairs_Å": {"Ag–Ag": 3.91, "Ag–Mn": 3.91}, "lowest_mixture_of_other_formulas": [{"formula": "AgMn2S4", "space_group": "Fd-3m", "share_of_atoms": 0.438, "formation_energy_eV_per_atom": -0.697, "structure_is_by_analogy": true}, {"formula": "Ag2S", "space_group": "Cmcm", "share_of_atoms": 0.375, "formation_energy_eV_per_atom": -0.125, "structure_is_from": "the Materials Project"}, {"formula": "AgS2", "space_group": "Pa-3", "share_of_atoms": 0.188, "formation_energy_eV_per_atom": -0.08, "structure_is_by_analogy": true}], "energy_above_that_mixture_meV_per_atom": 103}, "structure": {"cell": {"a": 5.679, "c": 10.736}, "sites": [["Ag", "2a", 0, 0, 0], ["Ag", "4d", 0, 0.5, 0.25], ["Mn", "2b", 0, 0, 0.5], ["S", "8i", 0.2228, 0.2228, 0.3874]], "relaxed_in": "r²SCAN", "before_relaxation": {"source": "a calculated one from the Alexandria database", "space_group": "I-42m", "cell": {"a": 5.7, "c": 10.829}, "sites": [["Ag", "2a", 0, 0, 0], ["Ag", "4d", 0, 0.5, 0.25], ["Mn", "2b", 0, 0, 0.5], ["S", "8i", 0.2198, 0.2198, 0.3883]]}}, "notes_on_the_results": {"notes": ["Through its 4 S, each Ag shares corners with 8 Ag (Ag–S–Ag 102 to 107°) and 4 Mn. Through its 4 S, Mn shares corners with 12 Ag."]}, "run_times": {"relaxation_and_ground_state": ["The learned potential PET-OMat, first guess at the structure, which DFT may not use (8 atoms): 9 s on 4 vCPUs (AMD EPYC).", "r²SCAN single point, 12 runs: from 9 s (8 atoms, 245 k-points, light settings) to 49 s (8 atoms, 576 k-points, spin-polarised) on 4 vCPUs (AMD EPYC), summing to 4.0 min.", "r²SCAN single point, 7 runs (spin-polarised): from 13 s (16 atoms, 128 k-points, light settings) to 65 s (32 atoms, 144 k-points) on 16 vCPUs (AMD EPYC), summing to 3.0 min.", "r²SCAN relaxation, 5 runs (spin-polarised): from 14 s (8 atoms, 245 k-points, 5 steps) to 68 s (32 atoms, 64 k-points, 5 steps) on 16 vCPUs (AMD EPYC), summing to 2.8 min.", "r²SCAN single point with band energies, 3 runs (8 atoms, 576 k-points, spin-polarised): from 14 s (bands at 17 k-points) to 22 s (bands at 114 k-points) on 16 vCPUs (AMD EPYC), summing to 50 s.", "Together these used 2.1 vCPU-hours."]}}